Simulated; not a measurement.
{"formula": "BaHI", "space_group": "P4/nmm", "property": "refractive index and optical absorption", "method": {"name": "r²SCAN+rVV10 by independent particles, moved to HSE06's gap, without excitons, local fields, phonons or spin–orbit coupling", "program": "dft", "known_error": "In our tests on 54 crystals with direct gaps over 1.2 eV, it missed the refractive index measured below the gap by 3% on average, while Abbe numbers were about a quarter too high, and absorption near the edge was often only half the measured."}, "notes": ["If p, d or f levels of I form a band edge, spin–orbit coupling mixes them, which can brighten a weak or forbidden transition, though not one that parity forbids, and can shrink the spread between polarisations.", "The onsets share the error of HSE06's gap. In our tests on 150 semiconductors to which it gave 1 to 4 eV, HSE06 missed the measured gap by 0.3 eV on average, and was up to about 1 eV too narrow in ionic ones.", "The remaining notes are on the crystal's structure and ground state.", "The gap in r²SCAN+rVV10 is typically 20 to 30% too narrow, by our tests."], "caution": "Some of these results are doubtful; see the notes after them.", "structure": {"origin_choice": 2, "cell": {"a": 4.713, "c": 7.689}, "sites": [["Ba", "2c", 0.25, 0.25, 0.1731], ["H", "2a", 0.75, 0.25, 0], ["I", "2c", 0.25, 0.25, 0.6591]], "relaxed_in": "r²SCAN+rVV10", "starting_structure": "a measured one from the Crystallography Open Database"}, "values": {"refractive_index_at_long_wavelengths": 2.05, "electronic_permittivity": 4.22, "refractive_index_at_589_nm": 2.12, "refractive_index_at_589_nm_by_polarisation": {"across c": 2.12, "along c": 2.13}, "birefringence_at_long_wavelengths": 0.001, "birefringence_at_589_nm": 0.003, "abbe_number": 22, "onset_of_direct_absorption_at_1_per_μm_eV": 4.66, "onset_above_band_gap_eV": 1.08, "onset_of_direct_absorption_at_10_per_μm_eV": 4.94, "direct_absorption_at_589_nm_per_μm": 0, "efficiency_of_an_ideal_solar_cell_0.5_μm_thick_by_direct_absorption_percent": 0.0}, "ground_state": {"method": "r²SCAN+rVV10", "program": "dft", "energy_above_hull_meV_per_atom": 0, "magnetic_order": "none"}, "notes_on_the_results": {"notes": ["Every transition is moved up by 0.53 eV, which makes the least direct gap 3.58 eV, as in HSE06. That is also its band gap.", "The transition across r²SCAN+rVV10's least direct gap, at Z, is forbidden or nearly so: its Kane energy 2|p|²/m is under 0.01 eV. The first transition at that point whose mean Kane energy is 1 eV or more lies 1.52 eV higher.", "Direct absorption that is under 1 per μm, but can still matter in a thick piece, begins at the least direct gap of 3.58 eV.", "Some polarisation reaches 1 per μm at 4.50 eV, and at 4.71 eV all of them do, a spread of 0.21 eV. By axis, it is first reached at 4.71 eV across c and 4.50 eV along c.", "Up to 11 eV, the mean ε₂, smoothed, has peaks of 8.4 at 5.8 eV and 7.6 at 6.7 eV.", "Spin–orbit coupling, which is left out, narrows the least direct gap by 0.12 eV, and may move the onsets by as much."]}, "run_times": {"this_property": ["HSE06 single point with band energies (6 atoms, 32 k-points, bands at 2 k-points): 5 s on 16 vCPUs (AMD EPYC).", "r²SCAN+rVV10 single point with independent-particle optics, 2 runs (6 atoms, 100 k-points): 6 s (1 k-point for the optics, 24 empty bands) and 65 s (41 empty bands) on 4 vCPUs (AMD EPYC).", "Together these used 6.1 vCPU-minutes."]}}